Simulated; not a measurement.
{"material": "amorphous SiO₂/largely crystalline HfO₂ with an oxide layer of 50% Be and 50% La, at 3.6×10¹⁴ cations/cm²", "family": "thinner and thicker dipole layers between amorphous silica and largely crystalline hafnia", "design": {"dopant": "La", "codopant": "Be", "share": 50, "cations": 4}, "added_cations_1e14_per_cm2": {"Be": 1.81, "La": 1.81}, "method": "Learned potentials made this structure. NEP89 quenched the two films, and PET-MAD relaxed them, and then, with every mass set to 25 u, melted the middle of the stack at 5000 K, held it at 3200 K for 4.5 ps, cooled it to 1400 K in 9 ps and then to 100 K, and relaxed it. r²SCAN at 500 eV (PAW, Γ point, dipole correction) then relaxed it for up to 12 steps, towards 0.12 eV/Å. Atoms tagged 0 stayed where the potentials put them, and those tagged 2 moved as one body. The undoped stacks' and crystalline oxides' values were calculated beforehand in the DFT code, with the same PAW files. A threshold shift is the vacuum step of a blank, which is the same stack with a layer of HfO₂, less this stack's. The blank's layer has as many cations as this one. What HSE06 adds to the blank is taken from a blank with eight. No cell was tested for whether bonds still join the silica to the hafnia.", "check_against_measurements": "At this dose the method failed its check. With La, Al and Y, mean shifts from the blank were 0.165 V off, where predicting no shift gives 0.166, though the three came out in the measured order. From the stack with no layer, which wasn't the check's zero, they were 0.05 V off. The measured values were interpolated or scaled from other doses, and the other elements and quantities are unchecked at this one. No measured shift was compared for Be. Measured with La alone, in other stacks: −55 mV for each 10¹⁴/cm² (Suarez-Segovia et al., IEEE Electron Device Letters), and −0.35 V from a cap of unknown dose (Sato et al., VLSI Symposium 2008).", "limits": "There is no silicon channel, gate metal or fixed charge, and the layer was put at the interface by hand. The potentials have no explicit long-range electrostatics. PET-MAD's energies favour large dipoles more than r²SCAN's do, so it probably exaggerates differences between layers. The slab's free faces can set its gap. The melt's height is fixed by an assumed volume for each oxide, which the added thickness mostly repeats.", "note": "This is one small glass. Its step scatters from glass to glass by 0.6 to 1.2 V, depending on the layer, so only the mean of many is a prediction. A state's shares are as the DFT code divides it among the atoms, and another division would give other shares.", "zero_of_the_shifts": "The blank only adds HfO₂ to HfO₂, which should shift nothing, yet its vacuum step lies 0.21 ± 0.05 V from that of the stack with no layer, for an unknown cause. So the zero of these shifts is unsure by about that much, and those from the blank were mostly more negative than the measured ones.", "threshold_shift_of_all_cells_V": {"mean": -0.301, "standard_error": 0.077, "cells": 127, "mean_from_the_stack_with_no_layer": -0.089}, "r2SCAN": {"vacuum_step_hafnia_less_silica_eV": -1.928, "slab_gap_eV": 3.711, "highest_filled_state_shares": {"O": 0.9, "Si": 0.01, "Hf": 0.03, "Be": 0.0, "La": 0.06}, "lowest_empty_state_shares": {"O": 0.4, "Si": 0.0, "Hf": 0.6, "Be": 0.0, "La": 0.0}, "threshold_shift_V": 0.329, "largest_force_left_eV_per_angstrom": 0.077, "dopants": {"Be": {"effective_coordination_number": 3.82, "oxygen_bond_angstrom": 1.673, "share_of_its_oxygens_on_Si": 0.62, "share_of_its_oxygens_on_Hf": 0.75}, "La": {"effective_coordination_number": 3.41, "oxygen_bond_angstrom": 2.289, "share_of_its_oxygens_on_Si": 0.71, "share_of_its_oxygens_on_Hf": 0.57}}, "Si_O_Si_bridges": 38, "oxygens_on_one_Si": 20, "O_O_bonds": 0}, "structure_from_the_learned_potentials": {"cell_angstrom": [10.5, 10.5, 28.0], "elements": "O O Si O O Si O Si Si O O O Si O O O O O O O O O O Si O O O O O Si Si O Si Si O O O O Si O O O O Si Si O Si Si Si O O Si Si O Si O O O Si O O O Si O Si O O Si O O O Si O O Hf O O O Hf O Hf O O O O O O Hf O O Hf O O O O O Hf O Hf O Hf O Hf O Hf Hf O Hf Hf Hf O Hf O O Hf O O Hf O Hf O Hf O O O O O O O O Hf Hf O Hf O O O O Hf O Hf O O O O Be La La O Be O O O", "tags": "101110010000011110111100011001100101111000100010100000101101001000011010121221211211122112111121122211222212222121212122112212211112111222211212111111111", "positions_angstrom": [[4.789, 8.283, 15.259], [4.267, 9.809, 8.977], [4.683, 1.102, 17.59], [9.72, 5.546, 13.281], [3.12, 1.386, 17.76], [1.011, 0.326, 6.93], [6.202, 9.382, 7.057], [7.68, 10.287, 12.561], [4.406, 6.244, 7.399], [1.91, 1.123, 5.828], [3.037, 5.492, 7.789], [6.726, 3.792, 5.369], [10.164, 8.204, 6.817], [1.125, 6.506, 10.236], [10.382, 1.04, 11.061], [3.118, 9.353, 17.568], [5.056, 3.46, 12.482], [7.624, 4.59, 7.787], [2.061, 10.003, 10.789], [8.644, 10.208, 13.816], [5.357, 2.559, 17.274], [3.413, 1.483, 10.012], [8.337, 10.475, 8.047], [10.288, 6.881, 9.359], [7.386, 8.302, 9.096], [1.857, 4.026, 9.521], [7.796, 9.057, 11.533], [5.408, 3.419, 7.651], [9.9, 5.67, 8.353], [1.065, 0.22, 11.874], [3.847, 8.014, 18.104], [10.489, 1.35, 7.635], [3.357, 1.663, 6.355], [1.944, 5.137, 10.683], [8.288, 2.269, 6.716], [1.146, 4.542, 11.977], [3.406, 5.609, 11.13], [2.553, 5.777, 14.532], [7.68, 7.741, 10.594], [9.252, 4.658, 5.865], [2.946, 2.609, 7.636], [0.332, 9.541, 6.204], [3.394, 6.735, 17.198], [2.288, 4.052, 7.964], [7.985, 3.82, 6.397], [8.599, 2.178, 9.351], [9.069, 1.975, 10.901], [4.647, 9.438, 7.436], [2.874, 0.087, 9.469], [0.233, 6.815, 6.182], [1.908, 10.267, 8.154], [6.268, 4.406, 8.64], [8.918, 1.454, 7.954], [4.84, 5.424, 6.033], [10.16, 4.167, 12.619], [10.433, 8.205, 8.431], [0.509, 9.519, 12.79], [6.19, 3.9, 10.155], [7.622, 9.087, 7.711], [9.196, 7.11, 10.522], [4.16, 0.255, 6.583], [5.475, 5.844, 8.607], [0.942, 1.978, 14.251], [4.175, 7.852, 7.189], [10.364, 5.351, 6.821], [8.543, 8.26, 6.658], [1.026, 4.237, 6.963], [2.351, 4.515, 15.55], [1.982, 3.017, 14.983], [4.233, 2.712, 5.439], [7.822, 1.185, 11.644], [5.255, 3.833, 6.054], [7.493, 7.895, 15.124], [6.686, 0.766, 22.57], [7.045, 2.712, 18.489], [6.689, 4.265, 22.58], [1.435, 0.764, 22.571], [10.369, 9.478, 17.207], [2.73, 9.506, 22.202], [0.503, 0.736, 18.928], [7.092, 6.051, 18.326], [9.456, 2.513, 20.811], [5.44, 0.736, 19.021], [3.848, 4.41, 16.205], [0.381, 2.503, 17.11], [9.128, 7.765, 22.623], [6.734, 6.012, 20.619], [6.341, 9.443, 15.06], [5.641, 4.374, 18.895], [6.731, 9.515, 20.613], [1.902, 5.932, 18.549], [2.851, 7.667, 19.344], [5.495, 10.456, 16.751], [0.421, 7.509, 18.854], [6.735, 2.522, 20.617], [1.175, 5.037, 16.634], [5.285, 5.285, 11.754], [1.483, 6.01, 20.619], [2.733, 2.509, 22.205], [6.687, 7.766, 22.572], [9.004, 8.015, 16.36], [6.636, 6.664, 11.093], [7.982, 9.512, 22.197], [4.203, 9.508, 20.811], [0.069, 0.763, 21.097], [7.983, 2.511, 22.201], [8.39, 2.666, 16.878], [7.983, 6.012, 22.204], [2.732, 6.007, 22.206], [0.068, 7.762, 21.098], [3.876, 7.759, 22.629], [9.619, 0.861, 17.111], [3.881, 4.258, 22.631], [0.206, 0.763, 15.094], [5.317, 7.76, 21.101], [8.212, 4.359, 18.74], [4.205, 6.01, 20.818], [1.358, 9.281, 18.543], [1.435, 7.759, 22.574], [0.072, 4.263, 21.101], [3.018, 4.146, 18.596], [6.913, 9.72, 18.374], [9.127, 0.76, 22.622], [9.454, 9.514, 20.806], [7.904, 7.968, 18.311], [3.875, 0.754, 22.624], [1.485, 2.519, 20.618], [8.108, 0.855, 18.674], [0.398, 4.33, 18.978], [5.376, 8.05, 18.7], [4.657, 6.294, 15.343], [5.322, 4.262, 21.105], [5.322, 5.995, 13.555], [1.739, 2.557, 18.561], [7.957, 9.956, 16.546], [4.208, 2.512, 20.818], [1.481, 9.51, 20.615], [9.131, 4.26, 22.625], [5.317, 0.76, 21.099], [8.894, 6.03, 16.91], [9.695, 4.233, 17.292], [1.438, 4.262, 22.579], [6.072, 5.909, 16.718], [9.455, 6.012, 20.815], [1.702, 1.31, 12.941], [4.455, 4.01, 17.705], [5.269, 1.833, 11.235], [0.852, 7.082, 13.278], [6.172, 10.361, 13.206], [10.153, 9.808, 14.152], [9.24, 3.482, 11.456], [10.271, 2.983, 13.73], [10.316, 8.304, 14.869]]}, "structure_after_r2SCAN": {"cell_angstrom": [10.5, 10.5, 28.0], "elements": "O O Si O O Si O Si Si O O O Si O O O O O O O O O O Si O O O O O Si Si O Si Si O O O O Si O O O O Si Si O Si Si Si O O Si Si O Si O O O Si O O O Si O Si O O Si O O O Si O O Hf O O O Hf O Hf O O O O O O Hf O O Hf O O O O O Hf O Hf O Hf O Hf O Hf Hf O Hf Hf Hf O Hf O O Hf O O Hf O Hf O Hf O O O O O O O O Hf Hf O Hf O O O O Hf O Hf O O O O Be La La O Be O O O", "tags": "101110010000011110111100011001100101111000100010100000101101001000011010121221211211122112111121122211222212222121212122112212211112111222211212111111111", "positions_angstrom": [[4.719, 8.37, 15.085], [4.267, 9.809, 8.977], [4.6, 1.19, 17.407], [9.698, 5.564, 13.279], [3.039, 1.493, 17.596], [1.011, 0.326, 6.93], [6.202, 9.382, 7.057], [7.694, 10.33, 12.496], [4.406, 6.244, 7.399], [1.91, 1.123, 5.828], [3.037, 5.492, 7.789], [6.726, 3.792, 5.369], [10.164, 8.204, 6.817], [1.136, 6.517, 10.219], [10.421, 1.122, 11.0], [3.041, 9.458, 17.392], [5.014, 3.464, 12.444], [7.624, 4.59, 7.787], [2.057, 10.005, 10.769], [8.598, 10.266, 13.792], [5.276, 2.648, 17.112], [3.407, 1.486, 9.998], [8.337, 10.475, 8.047], [10.288, 6.881, 9.359], [7.386, 8.302, 9.096], [1.844, 4.02, 9.518], [7.845, 9.084, 11.503], [5.408, 3.419, 7.651], [9.9, 5.67, 8.353], [1.06, 0.264, 11.816], [3.765, 8.119, 17.935], [10.489, 1.35, 7.635], [3.357, 1.663, 6.355], [1.947, 5.142, 10.667], [8.288, 2.269, 6.716], [1.134, 4.578, 11.964], [3.418, 5.6, 11.076], [2.516, 5.856, 14.38], [7.694, 7.752, 10.588], [9.252, 4.658, 5.865], [2.946, 2.609, 7.636], [0.332, 9.541, 6.204], [3.31, 6.841, 17.034], [2.288, 4.052, 7.964], [7.985, 3.82, 6.397], [8.599, 2.178, 9.351], [9.091, 2.032, 10.88], [4.647, 9.438, 7.436], [2.878, 0.089, 9.457], [0.233, 6.815, 6.182], [1.908, 10.267, 8.154], [6.268, 4.406, 8.64], [8.918, 1.454, 7.954], [4.84, 5.424, 6.033], [10.146, 4.205, 12.588], [10.433, 8.205, 8.431], [0.428, 9.586, 12.706], [6.216, 3.907, 10.154], [7.622, 9.087, 7.711], [9.21, 7.111, 10.534], [4.16, 0.255, 6.583], [5.475, 5.844, 8.607], [0.935, 2.014, 14.172], [4.175, 7.852, 7.189], [10.364, 5.351, 6.821], [8.543, 8.26, 6.658], [1.026, 4.237, 6.963], [2.311, 4.598, 15.398], [1.969, 3.082, 14.866], [4.233, 2.712, 5.439], [7.862, 1.234, 11.628], [5.255, 3.833, 6.054], [7.426, 7.956, 14.997], [6.61, 0.865, 22.387], [6.976, 2.793, 18.302], [6.613, 4.364, 22.397], [1.359, 0.862, 22.388], [10.272, 9.578, 17.076], [2.654, 9.605, 22.019], [0.434, 0.845, 18.755], [7.046, 6.135, 18.181], [9.38, 2.612, 20.628], [5.354, 0.823, 18.84], [3.795, 4.505, 16.074], [0.295, 2.596, 16.939], [9.052, 7.864, 22.44], [6.658, 6.111, 20.436], [6.283, 9.508, 14.913], [5.572, 4.458, 18.73], [6.655, 9.614, 20.43], [1.83, 6.035, 18.371], [2.771, 7.777, 19.179], [5.418, 10.553, 16.572], [0.345, 7.607, 18.66], [6.659, 2.621, 20.434], [1.115, 5.115, 16.463], [5.291, 5.272, 11.695], [1.407, 6.108, 20.436], [2.657, 2.608, 22.021], [6.611, 7.866, 22.389], [8.927, 8.1, 16.234], [6.645, 6.688, 11.089], [7.906, 9.611, 22.014], [4.127, 9.607, 20.628], [-0.007, 0.862, 20.914], [7.907, 2.61, 22.018], [8.303, 2.75, 16.696], [7.907, 6.111, 22.021], [2.656, 6.106, 22.023], [-0.008, 7.861, 20.915], [3.8, 7.858, 22.446], [9.54, 0.953, 16.956], [3.805, 4.357, 22.448], [0.191, 0.798, 15.002], [5.241, 7.859, 20.918], [8.151, 4.419, 18.578], [4.129, 6.109, 20.635], [1.286, 9.385, 18.365], [1.358, 7.858, 22.391], [-0.004, 4.362, 20.918], [2.949, 4.252, 18.451], [6.835, 9.808, 18.214], [9.051, 0.859, 22.439], [9.378, 9.612, 20.622], [7.824, 8.062, 18.181], [3.799, 0.853, 22.441], [1.409, 2.618, 20.434], [8.031, 0.95, 18.523], [0.323, 4.432, 18.794], [5.285, 8.164, 18.539], [4.605, 6.381, 15.208], [5.246, 4.361, 20.922], [5.342, 5.992, 13.485], [1.659, 2.671, 18.383], [7.87, 10.03, 16.41], [4.132, 2.611, 20.634], [1.405, 9.609, 20.432], [9.055, 4.36, 22.441], [5.241, 0.859, 20.916], [8.816, 6.121, 16.784], [9.611, 4.32, 17.107], [1.362, 4.361, 22.396], [6.005, 6.022, 16.597], [9.379, 6.111, 20.632], [1.717, 1.329, 12.89], [4.382, 4.106, 17.563], [5.279, 1.824, 11.22], [0.782, 7.158, 13.145], [6.149, 10.408, 13.058], [10.12, 9.859, 14.079], [9.235, 3.55, 11.407], [10.238, 2.988, 13.66], [10.274, 8.356, 14.778]]}, "run_times": ["melt and quench of 2 cells with the learned potential PET-MAD, 64 runs (153 atoms): 1,815 to 4,744 s each on 4 vCPUs (AMD EPYC, Intel Xeon).", "r²SCAN relaxation, 127 runs (153 atoms): 96 to 649 s each on 16 vCPUs (AMD EPYC, Intel Xeon).", "HSE06 single point, 4 runs (153 atoms): 370 to 755 s each on 16 vCPUs (AMD EPYC, Intel Xeon)."]}